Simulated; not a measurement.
{"what": "Modifying a surface, as before an etch: added HF, on hydroxylated MgO(111), with 13.1 bridging OH per nm²", "coverage": "8 HF molecules in the cell, which is 8.7 per nm², or 2/3 for each (1×1) cell of the unreconstructed face", "series": "The coverage changes, through 1, 2, 4, 6 and 8 in the cell.", "method": "Plane-wave PAW DFT in our DFT code, with a smooth cutoff centred on 570 eV, a Γ-centred 2×2 mesh, a dipole correction, and Gaussian smearing of 0.02 eV, extrapolated to zero. Slabs and gases were relaxed in r²SCAN+rVV10. RPBE, rev-vdW-DF2 and HSE06 are single points on the r²SCAN+rVV10 structures and lattice, and of those only rev-vdW-DF2 has dispersion. The cell keeps the untreated lattice, so a modified layer can be strained. Energies have no zero-point, thermal or spin–orbit terms, and none is a barrier. Each slab's energy had a search for lower electronic states, spin-polarised ones included (a lighter one in HSE06). Each gas is the lowest of a few shapes, in each functional's own lowest spin, which needn't be the measured ground state.", "starting_surface": "Mg₃₆H₂₄O₄₈, over 91.5 Å². The slab was cut from the bulk crystal, with 3 layers of Mg, of which the lowest is held. Both its outer planes are of OH.", "search": "Basin hopping with short anneals, on the learned potentials PET-MAD-XS and PET-MAD-S (1.6), which have no spin, tried 17,408 structures, with the added atoms on the surface, in its bonds and beneath it. From the lowest, 200 more were tried on another learned potential. The lowest structures at a lower coverage (repeated at other sites) and with other added elements were also tried here, first on a learned potential. The surface's own atoms could move, but none was added or lost. A structure didn't count if a molecule had come off (but for a hydride that hydrogen bonds hold), if two like added atoms had bonded, if one lay among the held atoms, or if it stood over 6 Å above the starting top. DFT calculated 20 of them and relaxed 14, with PET-MAD-S choosing the optimiser's steps. The lowest in this cell needn't be the real surface's form, nor one that it can reach.", "known_errors": "This surface's values haven't been checked against measurements. On elemental metals, r²SCAN+rVV10 overbound 14 measured adatoms by a mean 12% of their bonds (0.41 eV), and RPBE erred by 5%. Against nine measured enthalpies of reactions among main-group gases, the bare electronic energies were off by a mean 2% (0.16 eV) in r²SCAN+rVV10, 8% in RPBE, 5% in rev-vdW-DF2 and 2% in HSE06. Against four of tungsten's fluorides, which also lack spin–orbit coupling, r²SCAN+rVV10 overbound by a mean 7% (0.9 eV). Removal energies haven't been checked against measurements, and aren't etch rates. They can jump by several eV between coverages, with how well the hole heals. Of about 1,600 whose remaining atoms another calculation also reached, a fifth were over 10% lower with the rest in its lowest known form. RPBE's removal energies can be far below the others'. In one test each on Si, TiN and HfO₂, relaxing the slabs in RPBE at its own volume raised them by 1, 5 and 19% (up to 0.65 eV), which closed under a fifth of that difference. A second search, twice as hard and from another seed, ended over 0.05 eV a cell above or below the first in 3 of 78 plain overlayers, and in 33 of 76 rebuilt layers. Those 33 differed by a median 3% of the mean reaction energy (0.04 eV), and four by over 10%. On the same structures and one k-point, VASP differed from our DFT code by a mean 0.7% in both 173 reaction energies (0.01 eV) and 100 removal energies (0.03 eV). Lower structures can still have been missed. A rebuilt layer's shift of levels depends on the structure that its search ended in, which all the methods share. In 76 such layers a second search moved it by a mean 22% (0.24 eV) in r²SCAN+rVV10, and by up to 2 eV, with a change of sign. It moved 78 plain overlayers' shifts by a mean 4%, and seven of those by 0.05 to 0.5 eV.", "lowest_structure_in_r²SCAN+rVV10": "Back bonds broken in the cell: 24 (24 of them to the starting surface's bridging OH, NHₓ or F). Added atoms that lie beneath a neighbour, other than H on N, O or a halogen: 0. Still whole: 0 of the 8 HF. Formed, and still on the surface: 8 H₂O.", "reaction_energies_eV (negative is downhill)": [{"reaction": "HF(g) → HF(surface, split or whole)", "mean_from_the_starting_surface": {"r²SCAN+rVV10": -1.48, "RPBE": -1.29, "rev-vdW-DF2": -1.43, "HSE06": -1.37}, "methods_on_its_sign": "they agree", "mean_from_6_to_8_in_the_cell": {"r²SCAN+rVV10": -1.45, "RPBE": -1.39, "rev-vdW-DF2": -1.45, "HSE06": -1.38}}], "taking_off_an_atom": {"about": "The energy to take one atom of the surface into the gas, alone or with ligands from within 5 Å. PET-MAD-S ranked up to 12 unlike atoms that have enough within that reach, mostly with only their own and the nearest others, and DFT relaxed what the easiest of those left behind. That had no further search, so each value is an upper bound on its reaction's energy in this cell. A lone atom was taken from a modified site. Bonds and moves are net changes, since a like atom can drop into the hole. Only these products were tried.", "from_this_surface": [{"leaves_as": "MgF₂(g)", "its_unpaired_electrons_in_r²SCAN+rVV10": 0, "energy_eV": {"r²SCAN+rVV10": 7.39, "RPBE": 5.35, "rev-vdW-DF2": 6.59, "HSE06": 6.56}, "methods_on_the_sign": "they agree", "bonds_cut": {"Mg–O": 4, "Mg–F": 4}, "its_ligands": "It had 2 of its 2 ligands already.", "atoms_tried": 1, "largest_move_of_the_rest_Å": 1.43}, {"leaves_as": "H₂O(g)", "its_unpaired_electrons_in_r²SCAN+rVV10": 0, "energy_eV": {"r²SCAN+rVV10": 1.0, "RPBE": 0.68, "rev-vdW-DF2": 0.99, "HSE06": 0.84}, "methods_on_the_sign": "they agree", "its_ligands": "It had 2 of its 2 ligands already.", "atoms_tried": 3, "largest_move_of_the_rest_Å": 0.35}]}, "the_modified_layer": {"about": "All in r²SCAN+rVV10, as means over each group. For the surface's own atoms, two numbers are the values before and after the modification. Bonds are judged by distance. A back bond joins two of the starting surface's atoms, other than H and terminal groups, and counts as broken once it's 25% longer or another atom has gone into it. ICOHP (more negative for a stronger covalent bond, and not a bond energy) and the bond order ICOBI come from our DFT code's own, still provisional projection, and compare only between bonds of the same elements. Bader's charges are left out where their basins are in doubt. Löwdin's depend on the projection, and show only trends. An H on an anion can lie near enough to Mg to count as bonded to it, here and in the removals, which is only a contact.", "added_atoms": [{"atoms": "8 F, bonded to 3 Mg", "height_over_those_Å": 1.0, "Bader_charge_e": -0.91, "Löwdin_charge_e": -0.76, "F–Mg": {"length_Å": 1.987, "ICOHP_eV": -1.26, "ICOBI": 0.1}}, {"atoms": "8 H, bonded to 1 O", "height_over_those_Å": 0.18, "Bader_charge_e": 0.62, "Löwdin_charge_e": 0.42, "H–O": {"length_Å": 0.974, "ICOHP_eV": -9.25, "ICOBI": 0.76}}], "lowest_and_highest_added_atom_over_the_starting_top_Å": [-1.03, 1.95], "mean_distance_to_the_nearest_like_added_atom_Å": {"H": 2.6, "F": 2.96}, "the_surface's_atoms": [{"atoms": "12 Mg, bonded to 2 F of the added atoms", "rise_Å": 0.0, "Bader_charge_e": [1.75, 1.76], "change_of_Löwdin_charge_e": 0.02, "back_bonds_an_atom": {"before": 6.0, "kept": 4.0, "broken": 2.0}, "kept_back_bonds": {"to": "O", "length_Å": [2.081, 2.073], "ICOHP_eV": [-1.39, -1.4], "ICOBI": [0.135, 0.142]}}, {"atoms": "8 lifted O, bonded to 1 H of the added atoms", "rise_Å": 2.72, "Bader_charge_e": [-1.43, -1.23], "change_of_Löwdin_charge_e": 0.36, "back_bonds_an_atom": {"before": 3.0, "kept": 0.0, "broken": 3.0}}], "broken_back_bonds_in_the_cell": 24, "held_by_hydrogen_bonds_alone": {"H₂O": 8}}, "levels_eV": {"about": "The edges are the highest filled and lowest empty levels on the mesh, from the vacuum over the top face. The whole slab's are often states of its untreated back, so the upper half's take only levels with a third or more of their weight above about the starting slab's middle, and can jump by 1 eV or more as a level crosses that share. They are a thin slab's, which may be surface states, and aren't the bulk's ionisation energy or electron affinity.", "edges": {"r²SCAN+rVV10": {"before": {"whole_slab": [-3.83, -0.58], "upper_half": [-3.83, -0.58]}, "after": {"whole_slab": [-7.16, -3.88], "upper_half": [-7.16, "none near the gap"]}}, "HSE06": {"before": {"whole_slab": [-4.51, -0.66], "upper_half": [-4.51, -0.66]}, "after": {"whole_slab": [-7.98, -4.1], "upper_half": [-7.98, "none near the gap"]}}}, "rise_of_the_vacuum_level_over_the_held_atoms'_potential": {"r²SCAN+rVV10": 3.33, "RPBE": 3.19, "rev-vdW-DF2": 3.21, "HSE06": 3.46}}, "other_structures": {"others_that_r²SCAN+rVV10_relaxed_to_within_0.01_to_0.2_eV_a_cell": 3}, "structure": {"about": "Relaxed in r²SCAN+rVV10, in Cartesian Å, and without its 60 deepest atoms.", "cell": [[10.276, 0.0, 0.0], [-5.138, 8.899, 0.0], [0.0, 0.0, 28.0]], "added": ["H 7.09 1.20 12.85", "H 4.52 5.65 12.85", "H -0.62 5.65 12.85", "H 1.95 1.20 12.84", "H 4.48 0.59 12.83", "H 7.05 5.04 12.83", "H 9.62 0.59 12.83", "H 1.91 5.04 12.83", "F -1.71 8.89 9.88", "F 5.99 4.45 9.88", "F 3.42 8.89 9.88", "F 0.85 4.45 9.88", "F 3.42 2.96 9.87", "F 0.85 7.41 9.87", "F 5.99 7.41 9.87", "F 8.56 2.96 9.87"], "others": ["H 1.17 2.56 12.85", "H -1.40 7.01 12.85", "H 6.31 2.56 12.85", "H 3.74 7.01 12.85", "O 6.22 1.60 12.68", "O 1.08 1.60 12.67", "O -1.49 6.05 12.67", "O 3.65 6.05 12.67", "O 1.08 4.56 12.64", "O 8.79 0.11 12.64", "O 6.22 4.56 12.64", "O 3.65 0.12 12.64", "H 1.04 4.54 11.67", "H 8.75 0.09 11.67", "H 6.18 4.54 11.67", "H 3.61 0.09 11.67", "H -1.67 5.96 10.89", "H 3.47 5.96 10.89", "H 0.90 1.51 10.89", "H 6.04 1.51 10.89", "O -1.72 5.93 9.92", "O 0.85 1.48 9.92", "O 5.99 1.48 9.92", "O 3.42 5.93 9.92", "Mg -0.87 4.45 8.88", "Mg 4.26 4.45 8.88", "Mg 1.70 0.00 8.88", "Mg 6.83 0.00 8.88", "Mg 1.73 5.94 8.88", "Mg -0.84 1.49 8.88", "Mg -3.41 5.94 8.88", "Mg 4.29 1.49 8.88", "Mg 1.71 2.95 8.87", "Mg 6.85 2.95 8.87", "Mg -0.86 7.39 8.87", "Mg 4.28 7.39 8.87", "O 2.56 4.44 7.66", "O 7.70 4.44 7.66", "O 5.13 8.89 7.66", "O -0.01 8.89 7.66", "O -2.57 7.42 7.66", "O 0.00 2.97 7.66", "O 5.14 2.97 7.66", "O 2.57 7.42 7.66", "O 0.00 5.93 7.66", "O 2.57 1.48 7.66", "O 7.71 1.48 7.66", "O 5.14 5.93 7.66"]}, "run_times": ["r²SCAN+rVV10 relaxation of the starting surface in our DFT code, with other functionals' single points (108 atoms): 1,101 s on 16 vCPUs (Intel Xeon).", "r²SCAN+rVV10 relaxations of a gas in our DFT code, with other functionals' single points, 3 runs (2 to 3 atoms): 746 to 1,851 s each on 8 vCPUs (AMD EPYC, Intel Xeon).", "relaxations with the treatment undone, on the learned potential PET-MAD-S (1.6): 78 s on 16 vCPUs (Intel Xeon).", "HSE06 single points in our DFT code, from r²SCAN+rVV10's states (108 atoms): 706 s on 32 vCPUs (AMD EPYC 9755).", "basin hopping on the learned potentials PET-MAD-XS and PET-MAD-S (1.6), 2 runs (124 atoms): 2,875 to 3,300 s each on 16 vCPUs (Intel Xeon).", "random changes to structures, with no calculation: 14 s on 4 vCPUs (AMD EPYC).", "relaxations with a learned potential, and not DFT, 4 runs (124 atoms): 2 to 28 s each on one shared H100.", "r²SCAN+rVV10 relaxations of a coverage's candidates in our DFT code, with other functionals' single points (124 atoms): 3,630 s on 16 vCPUs (Intel Xeon).", "r²SCAN+rVV10 relaxations of the surfaces that products leave behind, in our DFT code, with other functionals' single points (121 atoms): 728 s on 16 vCPUs (AMD EPYC).", "HSE06 single points in our DFT code, from r²SCAN+rVV10's states (124 atoms): 59 s on one H100."]}